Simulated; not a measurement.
{"step": "SiH2I2* → SiHI2* + H*", "covered_by": "Ni*, 9 in the cell, or 7.8 a nm²", "face": "NiSi(111)", "about": "Part of a network of reactions for the thermal atomic layer deposition of NiSi on itself. The slab was cut from the crystal at rev-vdW-DF2's lattice (a = 5.156, b = 3.364, c = 5.600 Å), and is 8.2 Å thick, with its lowest 57% of atoms held and Ni and Si outermost. In rev-vdW-DF2 it had the lowest surface energy, by only 1 to 3%, of 39 endings of 9 low-index faces that aren't polar, each in its smallest cell, at chemical potentials midway between those of the film's equilibria with its two neighbouring solids. In rev-vdW-DF2's tests of this slab with Cl, CO and an adatom, a finer k-mesh than the energies' moved an energy of adsorption by up to 0.01 eV (0.8%), a wider cell (where the site was the same) by 0.009 eV (0.7%), and more held layers by 0.03 eV (2.3%), where the percentages are of those energies' mean size.", "method": "Plane-wave PAW DFT in our DFT code. rev-vdW-DF2 made the structures and vibrations, from starts that learned potentials proposed, and r²SCAN+rVV10, optB88-vdW and RPBE are single points on those structures. optB88-vdW is close kin to rev-vdW-DF2, so their agreement shows little. RPBE has no dispersion, so it binds large fragments too weakly, to the slab and to each other. A star marks what is adsorbed. Energies are electronic, with no zero-point energy unless they say so. PET-MAD ran with D3 dispersion. The slab is Ni42Si48, with its lowest 51 atoms held, in a cell of 1.16 nm² by 27.5 Å, with a dipole correction. Its k-mesh is 2×2 shifted for structures and 3×3 shifted for energies, which are extrapolated from a Gaussian smearing of 0.2 eV. Each energy had a search for lower electronic states. rev-vdW-DF2's also tested for a magnet, and the other methods have spin only where it found one. But r²SCAN+rVV10, which favours magnets, was tried with spin on this layer in any case. In a bond or a structure the slab's atoms are marked (s) and the layer's (l), and z is from the slab's highest atom under the layer alone. Atoms count as bonded within 1.22 times the sum of their covalent radii plus 0.1 Å, and hollows of different stacking aren't told apart. Wavenumbers are with the slab held still, so by the reduced mass the stretch of a bond to one of its atoms is too low, by up to about half where that atom is much the lighter. The layer is held still too, so the stretch of a heavy atom's bond to one of its light atoms can be several times too low. The layer serves as the surface. Its atoms stay near their places in the lowest arrangement found in which all touch the slab, and none of the slab's moves by over about 1.8 Å. Each energy is taken against that layer alone. Whatever the equation names is added to the whole layer. Whether such a layer would form, or last at a process's temperature, isn't tested here. Each reactant and product is at its lowest found, in a cell of its own with the whole layer.", "the_layer_alone_in_rev-vdW-DF2": {"copies_by_their_bonds": {"Ni to 1 Ni and 3 Si": 6, "Ni to 2 Ni and 3 Si": 3}, "contacts_of_bonding_length_between_copies": {"Ni–Ni": 9}}, "search": "The learned potential PET-MAD began 18 scans and 40 guesses with the bonds half made, and refined the lowest. Another search began from a low pose of SiH2I2* that DFT had relaxed. DFT tried only the lowest few paths, and a lower one may exist. Moves between sites are taken to be faster than the step.", "known_errors": ["Against 15 barriers of small molecules on Ru, Rh, Ir and NiAl, derived from measurements (three are those of functionals that match molecular beams, one of them RPBE), the mean absolute error was 0.41 eV (46% of the mean size) in rev-vdW-DF2, 0.50 (55%) in r²SCAN+rVV10, 0.35 (39%) in optB88-vdW and 0.16 (18%) in RPBE. On average rev-vdW-DF2 put the 7 from the gas 0.56 eV (77%) too low, the 5 splittings on the surface 0.29 eV (31%) too low and the 3 recombinations 0.28 eV (22%) too high. In rev-vdW-DF2, 29 differences between them of over 0.2 eV (0.87 on average) were 58% off, and 86% had the right sign. So rev-vdW-DF2 missed our pass mark (0.2 eV and 25%, with differences under 50% off and 85% right in sign). RPBE met it. Trends between faces are barely tested. No measured case had a halogen, a precursor or a large ligand, or was on Mo or a silicide.", "That check is of clean faces. Among spectators only two values were checked, water's binding among O on Ru and CO's barrier to burning among O on Rh (with 0.44 of a layer, against the measured 0.5), and the mean absolute error was 0.18 eV (20% of the mean size) in rev-vdW-DF2, 0.33 (37%) in r²SCAN+rVV10, 0.18 (21%) in optB88-vdW and 0.27 (30%) in RPBE. These are too few for a pass.", "A lower arrangement may exist. A fragment that is no step's reactant has seldom had such a start.", "Of 161 random states and tops on covered faces, a search twice as long from another seed found one lower by over 0.1 eV for 29 (18%), by 1.12 eV at most, and only a higher one for 25. It found one for 1 of the 2 that had none.", "In 14 random cases with no spin in the narrower cells, VASP's r²SCAN+rVV10 gave the saddles' heights over their two ends within 0.008 eV of this program's on average (1.0% of their mean size), and 0.04 eV at worst."], "outcome": "On the lowest proposed path DFT couldn't converge this step's saddle, so the barrier is only an estimate, which may be too high or too low. The top is no stationary point: DFT relaxed it with its reacting coordinates held where PET-MAD's path was highest, and with springs on any other bond within the adsorbate that was about to part. Its distances from the slab were held too, as a first relaxation slid away from that point or was otherwise unsound. ", "in_rev-vdW-DF2": {"apart": {"SiH2I2*": "I to 2 Ni (×2); Si to 2 Ni", "H*": "H to 2 Ni", "SiHI2*": "I to 1 Ni; Si to 2 Ni; I to 2 Ni"}, "at_the_top": {"bonds_to_the_slab_Å": {"I1–Ni(l)": [2.53, 2.64], "Si2–Ni(l)": [2.27, 2.28], "I5–Ni(l)": [2.52, 2.73]}, "own_bonds_Å": {"I1–Si2": 2.9, "Si2–H3": 1.5, "Si2–H4": 1.48, "Si2–I5": 3.0}, "bader_charge_e": -0.1, "bader_charges_e": {"I1": -0.24, "Si2": 1.65, "H3": -0.63, "H4": -0.64, "I5": -0.23}, "work_function_eV": {"the_layer_alone": 4.85, "with_it": 4.76}, "wavenumbers_cm-1": "15 31 38 53 85 118 120 210 305 393 588 653 883 2124 2209", "structure_Å": "I1 0.00 0.00 2.77; Si2 1.40 2.53 2.84; H3 2.29 1.98 3.92; H4 0.27 3.24 3.49; I5 2.61 5.28 2.86; Ni(l) 0.72 1.66 0.85; Ni(l) 0.41 -0.87 0.43; Ni(l) 2.64 3.22 1.07; Ni(l) 2.09 5.50 0.41"}}, "notes": ["The clean face's top is no saddle.", "Past the top further bonds part, to give SiH* + H* + 2 I*, so the path doesn't end at the equation's products.", "Where a top lies below the reactants or the products, the barrier is only the rise to the higher of those."], "doubts": ["Some of these results are doubtful; see the notes after them."], "notes_on_the_results": {"doubts": ["SiH2I2* moves distant atoms of the slab or the layer by up to 0.57 Å, so its energy may include a change of the face itself.", "In rev-vdW-DF2 2 of 5 starts of SiH2I2* didn't stay as they were. The lowest of those became SiHI* + H* + I*, 0.39 eV above the given state, which may be short-lived.", "On PET-MAD 94 of 112 starts of SiH2I2* broke up, so it may split as it lands. Its state is only the lowest that stayed whole.", "In rev-vdW-DF2 3 of 4 starts of SiHI2* didn't stay as they were. The lowest of those became SiHI* + I*, 0.39 eV below the given state, which may be short-lived.", "Another path has a saddle in rev-vdW-DF2, at +1.39 eV from this top."]}, "run_times": ["a search for a fragment's layers with the learned potential PET-MAD (117 atoms): 2,787 s on 16 vCPUs (AMD EPYC).", "anneals by molecular dynamics, and relaxations with a learned potential, and not DFT (99 atoms): 106 s on one shared H100.", "relaxations with a learned potential, and not DFT (99 atoms): 1 s on one shared H100.", "rev-vdW-DF2 relaxation of a slab in our DFT code, 5 runs (99 atoms): 80 to 195 s each on 16 vCPUs (AMD EPYC, Intel Xeon).", "rev-vdW-DF2 single point on a slab in our DFT code, with a search for lower electronic states, 4 runs (99 to 104 atoms): 62 to 419 s each on 16 vCPUs (AMD EPYC, Intel Xeon).", "a search for a fragment's poses with the learned potential PET-MAD (104 atoms): 1,445 s on 16 vCPUs (Intel Xeon).", "a search for a step's saddles with the learned potential PET-MAD, 2 runs (104 atoms): 1,470 to 3,016 s each on 16 vCPUs (Intel Xeon).", "rev-vdW-DF2 search for a saddle and its ends in our DFT code, with the learned potential PET-MAD choosing the steps, 2 runs (104 atoms): 4,001 to 5,897 s each on 16 vCPUs (AMD EPYC, Intel Xeon).", "r²SCAN+rVV10 single point on a slab in our DFT code, with a search for lower electronic states, 3 runs (99 to 104 atoms): 191 to 416 s each on 16 vCPUs (AMD EPYC, Intel Xeon).", "optB88-vdW single point on a slab in our DFT code, with a search for lower electronic states, 2 runs (99 to 104 atoms): 49 to 75 s each on 16 vCPUs (AMD EPYC, Intel Xeon).", "RPBE single point on a slab in our DFT code, with a search for lower electronic states, 2 runs (99 to 104 atoms): 40 to 47 s each on 16 vCPUs (AMD EPYC).", "rev-vdW-DF2 relaxation of a held top in our DFT code, with the learned potential PET-MAD choosing the steps (104 atoms): 87 s on 16 vCPUs (AMD EPYC).", "r²SCAN+rVV10 single point on a slab in our DFT code, with a search for lower electronic states (104 atoms): 330 s on 32 vCPUs (AMD EPYC).", "rev-vdW-DF2 force constants of an adsorbate by finite differences in our DFT code (104 atoms): 1,498 s on 16 vCPUs (Intel Xeon)."]}